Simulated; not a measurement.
{"formula": "PtAs2", "space_group": "Pa-3", "property": "an insulator's band gap by Slater's half-occupation idea, a semilocal stand-in for GW", "method": {"name": "the DFT-1/2 method, starting from the crystal as relaxed in r²SCAN", "program": "VASP 6.6.1; Quantum ESPRESSO 7.5 for the free atoms' tabulated potentials", "run_in": "PBEsol-1/2", "in_general": "Ferreira, Marques and Teles's method (2008) adds to PBEsol the change in an atom's potential on losing half an electron, cut off to give the widest gap. It is self-consistent, without spin–orbit coupling. Against Tran and Blaha's measured gaps (2017), ours average 0.3 eV too wide for 32 semiconductors (at worst 1.0), and too narrow for five wide-gap oxides (0.5), seven wide-gap halides (1.0), and copper(I) oxide and halides (0.9). Quantum ESPRESSO's atomic code gives that change in the potential, and VASP the levels. Our own scripts trim the change, add it to the PAW data, choose the shells and radii, and find the band edges.", "caveats": ["Its base functional and its rule for d shells were kept here partly because the alternatives overshot measured gaps further, and this crystal may have been among those compared."]}, "structure": {"cell": {"a": 6.009}, "sites": [["Pt", "4a", 0, 0, 0], ["As", "8c", 0.384, 0.384, 0.384]], "relaxed_in": "r²SCAN", "starting_structure": "a measured one from the Crystallography Open Database"}, "values": {"band_gap_in_PBEsol-1/2_in_eV": 0.35, "excess_of_the_least_direct_gap_over_the_band_gap_in_PBEsol-1/2_in_eV": 0.72}, "notes_on_the_results": {"notes": ["Band gap in PBEsol-1/2, by VASP, on the structure that r²SCAN gave: 0.35 eV, indirect, from a point near k = (0.39, 0, 0.36) to R. The least direct gap is 1.07 eV, at R. Here k is in the reciprocal axes of the conventional cell.", "In plain PBEsol, the valence top's projection on the atoms' orbitals is 81% As p. A quarter of an electron was taken from As 4p, since its atoms are bonded to corrected atoms and share the hole with them.", "The radius was scanned on a coarser k-mesh, where plain PBEsol gives a gap of 0.14 eV. With As 4p's potential cut off at 1.50, 1.76 and 2.06 Å, the gap is 0.26, 0.35 and 0.33 eV, so 1.84 Å was taken, at the peak of a curve through those.", "With the correction, the projection is 83% As p at the valence top, and 51% Pt d, 25% Pt s and 17% As s at the conduction bottom.", "Band gap in r²SCAN itself, by our DFT code in the ground state: 0.36 eV, indirect, from a point near k = (0.37, 0.37, 0) to R."]}, "run_times": {"this_calculation": ["VASP, PBEsol-1/2 ground state and band-edge search, with the coarser runs that choose the correction (12 atoms, 5×5×5 k-mesh): 4.0 min on 16 vCPUs (AMD EPYC)."]}}